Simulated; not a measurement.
{"formula": "Sr4Bi2O9", "space_group": "P2_1/c", "property": "point defect", "of": {"defect": "Sr on Bi's site", "site": ["Bi", "2b", 0.5, 0, 0]}, "method": {"name": "HSE06 supercell at one k-point, with the atoms held where r²SCAN left them after a search in PBEsol, and corrected for its size", "program": "VASP 6.6.1, with our DFT code for the band gap and the permittivities, and pydefect 0.10.1 for the correction"}, "notes": ["The remaining notes are on the crystal's structure and ground state.", "The gap in r²SCAN is typically 20 to 30% too narrow, by our tests."], "caution": "Some of these results are doubtful; see the notes after them.", "structure": {"cell": {"a": 8.45, "b": 6.124, "c": 19.716, "beta": 114.96}, "sites": [["Sr", "4e", 0.0718, 0.0525, 0.8293], ["Sr", "4e", 0.1592, 0.001, 0.6673], ["Sr", "4e", 0.2499, 0.5528, 0.0097], ["Sr", "4e", 0.4177, 0.0477, 0.1667], ["Bi", "2a", 0, 0, 0], ["Bi", "2b", 0.5, 0, 0], ["Bi", "4e", 0.3303, 0.5069, 0.8376], ["O", "4e", 0.0912, 0.2107, 0.5548], ["O", "4e", 0.143, 0.6637, 0.5986], ["O", "4e", 0.1518, 0.0513, 0.3792], ["O", "4e", 0.194, 0.1896, 0.2462], ["O", "4e", 0.2166, 0.7133, 0.2788], ["O", "4e", 0.2256, 0.5388, 0.4666], ["O", "4e", 0.4623, 0.0336, 0.6907], ["O", "4e", 0.4697, 0.2046, 0.9065], ["O", "4e", 0.4967, 0.7176, 0.9353]], "relaxed_in": "r²SCAN", "starting_structure": "a guess, made by putting other elements into another crystal's structure, and relaxing or resizing it with learned potentials"}, "values": {"stable_charges": null, "transition_levels": null}, "ground_state": {"method": "r²SCAN", "program": "our DFT code", "energy_above_hull_meV_per_atom": 0, "magnetic_order": "none"}, "notes_on_the_results": {"notes": ["Charges from +1 to −3 were calculated, in a supercell of 120 atoms whose images lie 10.4 Å apart. There, at one mean-value k-point, away from Γ, VASP relaxed 21 defect structures with PBEsol, and then, with r²SCAN, the best at each charge that the defect held. A relaxation stops, often at its first step in the second functional, once it is predicted to gain under 4 meV more in the first or 8 meV in the second, and that gain is counted. One that runs out of steps may have up to 50 meV left. The size correction (after Kumagai and Oba) uses a static permittivity of 16 to 25 by axis. Of two sites it is on the one that is lowest at a charge of −3, by 3.06 eV in PBEsol. Its other charges were started only there, and on another site its levels may differ.", "VASP then ran HSE06 on five of the defect's structures and on the perfect cell, with the atoms held. Those are the states that were stable in r²SCAN or might become so, and the hybrid hasn't tested any other charge. The valence-band top is the perfect cell's highest level, moved by r²SCAN's step from its k-point to the true top, and the gap of 2.4 eV is HSE06's by our DFT code. These values leave out spin–orbit coupling, which widens the ground state's gap by 0.03 eV.", "Its levels in HSE06 aren't settled, since not every run finished soundly.", "Counting from the valence-band top, the study from r²SCAN's energies, in the same gap, has (+1/0) at 0.16 eV; (0/−1) at 1.05 eV; (−1/−3) at 1.23 eV. Not all of that study's levels are settled.", "These further numbers aren't settled. By HSE06's own states, at −1 and −3, (−1/−3) lies 1.01 eV below the conduction-band bottom."], "on_the_method": {"known_error": "This sort of defect wasn't checked systematically, but donors' levels deeper than 0.1 eV were 0.3 eV from measured ones on average, and anion vacancies' 0.5 eV."}}, "run_times": {"this_property": ["Our DFT code, r²SCAN single point (60 atoms, 12 k-points): 12 s on 16 vCPUs (Intel Xeon).", "Our DFT code, HSE06 single point with band energies (60 atoms, 8 k-points, bands at 3 k-points): 4.8 min on 32 vCPUs (Intel Xeon).", "Our DFT code, r²SCAN single point with band energies (60 atoms, 30 k-points, bands at 4 k-points): 33 s on 16 vCPUs (Intel Xeon).", "Our DFT code, r²SCAN DFPT Γ-point phonons, permittivity and Born charges with their ground state (60 atoms, 24 k-points, further k-points of its own for the field's response): 22 min on 16 vCPUs (Intel Xeon).", "pydefect, finite-size charge corrections, 30 runs: 2 to 5 s each on 4 vCPUs, summing to 78 s.", "Its runs, timed or not, include those on the perfect crystal, and the semilocal search for the defect's structures."]}}